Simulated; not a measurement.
{"formula": "C12H16AgClN4O6", "space_group": "P-42_1c", "property": "electric field gradients and quadrupole couplings", "method": {"name": "r²SCAN+rVV10", "program": "dft", "known_error": "In our tests on 74 crystals, 83 quadrupole couplings of various elements lay typically 10% from the measured ones, and within 25% four times in five, though small ones can be far off."}, "notes": ["The gradients are for atoms at rest. Vzz is the tensor's principal value of largest size. A coupling is the size of eQVzz/h, for the isotope's tabulated quadrupole moment Q (Stone, IAEA, INDC(NDS)-0833, 2021). A site's number counts its element's sites in the structure's order.", "Our tests had no ²H, and no ¹⁴N in a molecule. Where water or a CH₃, NH₃ or NH₄ group turns, a measured coupling is an average, and can be far smaller.", "The remaining notes are on the crystal's structure and ground state.", "r²SCAN+rVV10 puts Cu's and Ag's filled d levels too high, so such a compound's gap is typically 0.6 to 1.1 eV too narrow, and can close."], "caution": "Some of these results are doubtful; see the notes after them.", "structure": {"cell": {"a": 8.8, "c": 10.937}, "sites": [["Ag", "2a", 0, 0, 0], ["C", "8e", 0.0848, 0.3993, 0.1251], ["C", "8e", 0.1578, 0.2474, 0.8], ["C", "8e", 0.1575, 0.2782, 0.2055], ["O", "4d", 0, 0.5, 0.1999], ["O", "8e", 0.0456, 0.8732, 0.4237], ["N", "8e", 0.1076, 0.1727, 0.8765], ["H", "8e", 0.0098, 0.3419, 0.0598], ["H", "8e", 0.0384, 0.3285, 0.5737], ["H", "8e", 0.0711, 0.2086, 0.2506], ["H", "8e", 0.2282, 0.2041, 0.1489], ["Cl", "2b", 0, 0, 0.5]], "relaxed_in": "r²SCAN+rVV10", "starting_structure": "a measured one from the Crystallography Open Database"}, "values": {"sites": {"Ag": {"Vzz_1e21_V_per_m2": -0.73, "asymmetry": 0.0}, "C1": {"Vzz_1e21_V_per_m2": 3.59, "asymmetry": 0.56}, "C2": {"Vzz_1e21_V_per_m2": -4.21, "asymmetry": 0.02}, "C3": {"Vzz_1e21_V_per_m2": 2.28, "asymmetry": 0.36}, "O1": {"Vzz_1e21_V_per_m2": -19.2, "asymmetry": 0.83, "isotope": "17O", "quadrupole_coupling_size_MHz": 11.9, "highest_NQR_line_MHz": 3.24}, "O2": {"Vzz_1e21_V_per_m2": 19.6, "asymmetry": 0.01, "isotope": "17O", "quadrupole_coupling_size_MHz": 12.2, "highest_NQR_line_MHz": 3.65}, "N": {"Vzz_1e21_V_per_m2": -5.72, "asymmetry": 0.12, "isotope": "14N", "quadrupole_coupling_size_MHz": 2.83, "highest_NQR_line_MHz": 2.2}, "H1": {"Vzz_1e21_V_per_m2": 2.61, "asymmetry": 0.07, "isotope": "2H", "quadrupole_coupling_size_MHz": 0.18, "highest_NQR_line_MHz": 0.138}, "H2": {"Vzz_1e21_V_per_m2": 2.57, "asymmetry": 0.07, "isotope": "2H", "quadrupole_coupling_size_MHz": 0.177, "highest_NQR_line_MHz": 0.136}, "H3": {"Vzz_1e21_V_per_m2": 2.6, "asymmetry": 0.04, "isotope": "2H", "quadrupole_coupling_size_MHz": 0.18, "highest_NQR_line_MHz": 0.136}, "H4": {"Vzz_1e21_V_per_m2": 2.7, "asymmetry": 0.05, "isotope": "2H", "quadrupole_coupling_size_MHz": 0.187, "highest_NQR_line_MHz": 0.142}, "Cl": {"Vzz_1e21_V_per_m2": -0.026, "asymmetry": 0.0, "Vzz_axis": "along c", "isotope": "35Cl", "quadrupole_coupling_size_MHz": 0.051, "highest_NQR_line_MHz": 0.025}}}, "ground_state": {"method": "r²SCAN+rVV10", "program": "dft", "energy_above_hull_meV_per_atom": 514, "magnetic_order": "none"}, "notes_on_the_results": {"notes": ["By Löwdin's projections, Cl's p orbital along the axis of Vzz holds 1.01 electrons, and the two across it 1.01 each on average. These counts move charge from anions to cations, so they compare only between sites with like neighbours, and to about 0.03 electron. In our tests an imbalance of under 0.2 electron followed the gradient poorly.", "Where the asymmetry is near 1, Vzz's sign and axis say little.", "The remaining notes are on the crystal's structure and ground state.", "Its volume ends 9% smaller than in the measured structure from which it began. The calculation leaves out thermal and zero-point expansion."]}, "run_times": {"this_property": ["r²SCAN+rVV10 single point with electric field gradients (80 atoms, 54 k-points): 28 s on 16 vCPUs (AMD EPYC).", "r²SCAN+rVV10 single point (80 atoms, 54 k-points): 46 s on 16 vCPUs (AMD EPYC).", "Together these used 20 vCPU-minutes."]}}